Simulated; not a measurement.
{"material": "amorphous SiO₂/largely crystalline HfO₂ with an oxide layer of 75% Na and 25% Dy", "family": "dipole layers between amorphous silica and largely crystalline hafnia", "design": {"dopant": "Na", "codopant": "Dy", "share": 25}, "added_cations_1e14_per_cm2": {"Dy": 1.81, "Na": 5.44}, "method": "Learned potentials made this structure. NEP89 quenched the two films, and PET-MAD relaxed them, and then, with every mass set to 25 u, melted the middle of the stack at 5000 K, held it at 3200 K for 4.5 ps, cooled it to 1400 K in 9 ps and then to 100 K, and relaxed it. r²SCAN in our DFT code at 500 eV (PAW, Γ point, dipole correction) then relaxed it for up to 12 steps, towards 0.12 eV/Å. Atoms tagged 0 stayed where the potentials put them, and those tagged 2 moved as one body. The undoped stacks' and crystalline oxides' values were calculated beforehand in our DFT code, with the same PAW files. A threshold shift is the vacuum step of a blank, which is the same stack with a layer of HfO₂, less this stack's. The learned potential is poor for open 4f shells, so it melted Y in place of Dy, and only the DFT relaxation tells the two apart. There Dy is trivalent, with its 4f electrons held in the core, so their levels are left out of the gap.", "check_against_measurements": "This method missed its check: for six elements, differences between mean shifts were 0.32 V off, where 0.25 was allowed and predicting no change gives 0.44. That supports a large change's direction, and not its size. The other quantities are unchecked. Measured with Dy alone, in other stacks: about −0.25 V from a 1 nm cap, of which an unknown share reached the interface (Van Elshocht et al., Journal of Vacuum Science and Technology B 27, 209, 2009). No measured shift was compared for Na.", "limits": "There is no silicon channel, gate metal or fixed charge, and the layer was put at the interface by hand. The potentials have no explicit long-range electrostatics. PET-MAD's energies favour large dipoles more than r²SCAN's do, so it probably exaggerates differences between layers. The slab's free faces can set its gap. The melt's height is fixed by an assumed volume for each oxide, which the added thickness mostly repeats.", "note": "This is one small glass. Its step scatters from glass to glass by 0.6 to 1.2 V, depending on the layer, so only the mean of many is a prediction. A state's shares are as our DFT code divides it among the atoms, and another division would give other shares.", "caution": "Some of these results are doubtful; see the notes after them.", "zero_of_the_shifts": "The blank only adds HfO₂ to HfO₂, which should shift nothing, yet its vacuum step lies 0.26 ± 0.05 V from that of the stack with no layer, for an unknown cause. So the zero of these shifts is unsure by about that much, and those from the blank were mostly more negative than the measured ones.", "threshold_shift_of_all_cells_V": {"mean": -1.34, "standard_error": 0.082, "cells": 127, "mean_from_the_stack_with_no_layer": -1.087}, "r2SCAN": {"vacuum_step_hafnia_less_silica_eV": -1.042, "slab_gap_eV": 3.422, "highest_filled_state_shares": {"O": 0.93, "Si": 0.06, "Hf": 0.0, "Na": 0.01, "Dy": 0.0}, "lowest_empty_state_shares": {"O": 0.39, "Si": 0.0, "Hf": 0.6, "Na": 0.0, "Dy": 0.0}, "threshold_shift_V": -0.576, "largest_force_left_eV_per_angstrom": 0.073, "dopants": {"Dy": {"effective_coordination_number": 4.95, "oxygen_bond_angstrom": 2.239, "share_of_its_oxygens_on_Si": 0.18, "share_of_its_oxygens_on_Hf": 0.91}, "Na": {"effective_coordination_number": 4.67, "oxygen_bond_angstrom": 2.37, "share_of_its_oxygens_on_Si": 0.52, "share_of_its_oxygens_on_Hf": 0.61}}, "Si_O_Si_bridges": 42, "oxygens_on_one_Si": 13, "O_O_bonds": 0}, "structure_from_the_learned_potentials": {"cell_angstrom": [10.5, 10.5, 29.0], "elements": "O O O O O O Si Si O Si Si O Si Si O O O Si O O O O O Si O Si O O O O O O Si O O Si Si Si O Si O O O O Si O O O Si O O Si Si Si O Si O O O Si O Si O O O Si O O O Si O O O Hf O Hf O O Hf O O O O O Hf Hf O O O O O O Hf O Hf O O O O Hf O O O O O O Hf Hf Hf Hf O O Hf O O O Hf Hf O O O Hf O O O Hf Hf Hf O Hf O O O Hf Hf O O Hf O O O O O Hf Na Na O Na O Dy Na Na Dy O Na O O O", "tags": "01001011010111000000111110000110010111011001010100001110001000111111111121122112221212221211211211112221111212112222212221212222212112111211211111111111111111", "positions_angstrom": [[6.141, 8.973, 7.647], [10.296, 3.894, 12.25], [9.391, 1.949, 9.407], [10.166, 5.298, 6.601], [0.99, 7.775, 10.19], [6.963, 2.756, 8.759], [8.342, 3.219, 9.542], [2.433, 10.294, 12.929], [1.742, 6.793, 5.829], [4.232, 8.736, 10.941], [8.683, 5.002, 7.207], [9.062, 0.297, 11.47], [8.689, 3.883, 12.512], [6.842, 9.4, 18.688], [5.403, 3.307, 6.802], [3.148, 7.397, 8.006], [1.824, 9.548, 8.33], [3.17, 6.574, 6.601], [3.683, 3.306, 8.779], [4.172, 9.455, 9.396], [5.503, 9.288, 11.624], [8.378, 2.869, 13.714], [9.18, 6.9, 11.035], [3.399, 3.597, 10.382], [4.209, 7.141, 10.548], [0.199, 6.823, 6.351], [8.494, 9.266, 6.923], [4.538, 7.1, 5.873], [6.724, 8.22, 5.352], [3.607, 2.214, 11.175], [4.57, 3.133, 13.577], [7.877, 6.436, 6.986], [0.592, 8.653, 8.917], [1.923, 4.22, 10.696], [10.077, 9.801, 9.4], [9.072, 0.426, 9.86], [0.142, 7.401, 11.506], [4.614, 1.928, 12.472], [7.638, 0.006, 9.161], [7.828, 6.685, 11.953], [5.611, 10.439, 18.041], [3.407, 5.007, 6.853], [8.854, 4.558, 8.78], [0.959, 6.241, 12.275], [5.357, 8.448, 6.29], [8.125, 5.357, 12.879], [4.016, 9.436, 6.632], [3.758, 0.709, 13.203], [8.147, 7.855, 6.141], [7.968, 3.675, 6.522], [6.979, 1.038, 6.814], [7.304, 10.127, 7.635], [3.309, 3.775, 14.359], [5.216, 5.908, 10.26], [6.055, 1.621, 12.007], [4.506, 4.257, 7.768], [0.11, 7.644, 7.753], [5.345, 5.358, 8.682], [7.697, 7.939, 12.924], [3.329, 9.028, 8.08], [9.567, 7.525, 5.373], [6.842, 2.643, 7.15], [8.04, 3.478, 11.079], [9.388, 0.01, 13.974], [2.897, 9.092, 11.906], [10.161, 10.279, 12.591], [4.522, 4.619, 10.962], [10.48, 8.671, 12.507], [6.652, 6.289, 10.887], [1.212, 4.64, 12.107], [1.087, 0.516, 12.298], [1.966, 9.961, 14.458], [10.333, 3.473, 23.646], [4.888, 6.431, 19.54], [10.249, 10.352, 19.963], [10.331, 10.164, 22.121], [5.082, 9.045, 21.834], [5.358, 5.492, 17.754], [6.827, 3.873, 18.157], [5.081, 6.323, 21.635], [5.082, 3.794, 21.825], [6.829, 3.474, 23.644], [3.255, 2.291, 19.777], [8.581, 9.049, 21.828], [1.611, 1.15, 19.399], [6.831, 4.912, 22.115], [10.334, 6.28, 23.586], [10.329, 1.03, 23.598], [3.387, 10.314, 19.776], [1.58, 9.044, 21.829], [3.374, 5.151, 19.984], [1.693, 2.185, 17.707], [1.58, 7.571, 23.218], [1.382, 5.114, 17.746], [1.827, 0.976, 16.037], [8.582, 3.799, 21.832], [8.019, 8.153, 18.796], [8.232, 10.396, 18.021], [10.342, 1.74, 15.949], [5.0, 1.464, 19.474], [5.089, 1.073, 21.637], [8.581, 6.326, 21.632], [3.328, 8.72, 23.648], [1.335, 10.08, 17.821], [0.015, 7.465, 19.038], [7.003, 2.481, 19.639], [4.831, 6.515, 16.094], [1.581, 2.325, 23.223], [8.744, 6.311, 19.473], [5.081, 7.573, 23.221], [7.898, 2.775, 16.802], [8.583, 5.052, 17.964], [10.333, 4.91, 22.115], [3.332, 6.277, 23.59], [1.586, 6.321, 21.632], [10.33, 8.721, 23.645], [3.331, 10.158, 22.12], [3.761, 9.269, 18.002], [6.83, 6.28, 23.589], [6.832, 8.722, 23.647], [8.582, 1.078, 21.637], [1.581, 6.134, 19.375], [1.583, 3.792, 21.828], [6.796, 5.368, 19.91], [3.332, 3.471, 23.645], [3.332, 4.91, 22.115], [8.58, 7.576, 23.217], [5.083, 2.326, 23.219], [3.334, 1.029, 23.59], [8.605, 1.205, 19.593], [1.577, 1.072, 21.64], [3.126, 7.502, 19.047], [3.563, 7.942, 16.395], [6.832, 10.164, 22.122], [9.981, 9.127, 18.085], [3.573, 0.191, 16.597], [10.331, 5.142, 20.055], [8.582, 2.326, 23.224], [5.563, 8.22, 18.723], [10.172, 2.337, 19.265], [6.836, 1.031, 23.597], [3.869, 5.068, 15.155], [5.183, 2.76, 17.914], [8.495, 1.587, 15.181], [7.098, 10.321, 12.513], [5.374, 1.466, 16.115], [6.882, 10.285, 20.092], [1.364, 7.943, 15.315], [2.173, 4.246, 13.32], [10.365, 3.541, 17.478], [3.249, 3.789, 17.839], [4.736, 9.528, 14.701], [8.061, 8.691, 14.908], [6.277, 7.558, 15.446], [5.55, 0.736, 10.044], [9.78, 8.489, 16.265], [7.063, 0.176, 15.13], [2.683, 2.639, 15.313]]}, "structure_after_r2SCAN": {"cell_angstrom": [10.5, 10.5, 29.0], "elements": "O O O O O O Si Si O Si Si O Si Si O O O Si O O O O O Si O Si O O O O O O Si O O Si Si Si O Si O O O O Si O O O Si O O Si Si Si O Si O O O Si O Si O O O Si O O O Si O O O Hf O Hf O O Hf O O O O O Hf Hf O O O O O O Hf O Hf O O O O Hf O O O O O O Hf Hf Hf Hf O O Hf O O O Hf Hf O O O Hf O O O Hf Hf Hf O Hf O O O Hf Hf O O Hf O O O O O Hf Na Na O Na O Dy Na Na Dy O Na O O O", "tags": "01001011010111000000111110000110010111011001010100001110001000111111111121122112221212221211211211112221111212112222212221212222212112111211211111111111111111", "positions_angstrom": [[6.141, 8.973, 7.647], [10.286, 3.791, 12.241], [9.391, 1.949, 9.407], [10.166, 5.298, 6.601], [0.982, 7.707, 10.145], [6.963, 2.756, 8.759], [8.341, 3.215, 9.543], [2.45, 10.142, 12.894], [1.742, 6.793, 5.829], [4.245, 8.666, 10.906], [8.683, 5.002, 7.207], [9.077, 0.245, 11.474], [8.685, 3.756, 12.53], [6.88, 8.912, 18.605], [5.403, 3.307, 6.802], [3.148, 7.397, 8.006], [1.824, 9.548, 8.33], [3.17, 6.574, 6.601], [3.683, 3.306, 8.779], [4.172, 9.455, 9.396], [5.508, 9.192, 11.62], [8.409, 2.712, 13.713], [9.206, 6.715, 11.028], [3.443, 3.503, 10.393], [4.228, 7.082, 10.508], [0.199, 6.823, 6.351], [8.494, 9.266, 6.923], [4.538, 7.1, 5.873], [6.724, 8.22, 5.352], [3.718, 2.084, 11.104], [4.532, 2.989, 13.524], [7.877, 6.436, 6.986], [0.592, 8.653, 8.917], [1.958, 4.056, 10.759], [10.077, 9.801, 9.4], [9.073, 0.424, 9.869], [0.164, 7.259, 11.455], [4.651, 1.772, 12.454], [7.638, 0.006, 9.161], [7.856, 6.545, 11.959], [5.657, 9.971, 17.978], [3.407, 5.007, 6.853], [8.854, 4.558, 8.78], [1.011, 6.12, 12.233], [5.357, 8.448, 6.29], [8.124, 5.23, 12.914], [4.016, 9.436, 6.632], [3.763, 0.563, 13.156], [8.147, 7.855, 6.141], [7.968, 3.675, 6.522], [6.979, 1.038, 6.814], [7.304, 10.127, 7.635], [3.283, 3.55, 14.379], [5.229, 5.842, 10.269], [6.115, 1.468, 12.051], [4.506, 4.257, 7.768], [0.11, 7.644, 7.753], [5.345, 5.358, 8.682], [7.734, 7.814, 12.907], [3.329, 9.028, 8.08], [9.567, 7.525, 5.373], [6.842, 2.643, 7.15], [8.018, 3.418, 11.084], [9.435, -0.199, 13.954], [2.893, 8.974, 11.837], [10.178, 10.14, 12.553], [4.536, 4.555, 10.972], [10.487, 8.542, 12.427], [6.666, 6.187, 10.902], [1.22, 4.502, 12.142], [1.104, 0.391, 12.3], [2.022, 9.712, 14.403], [10.366, 2.953, 23.592], [4.908, 5.964, 19.499], [10.268, 9.845, 19.914], [10.364, 9.644, 22.066], [5.114, 8.525, 21.779], [5.405, 5.054, 17.721], [6.838, 3.429, 18.164], [5.114, 5.803, 21.58], [5.115, 3.274, 21.77], [6.862, 2.954, 23.589], [3.287, 1.8, 19.766], [8.614, 8.529, 21.774], [1.626, 0.686, 19.366], [6.864, 4.392, 22.06], [10.366, 5.76, 23.532], [10.362, 0.51, 23.543], [3.414, 9.83, 19.733], [1.613, 8.524, 21.775], [3.409, 4.678, 19.924], [1.715, 1.789, 17.717], [1.613, 7.051, 23.163], [1.425, 4.685, 17.692], [1.863, 0.675, 16.025], [8.615, 3.278, 21.777], [8.054, 7.67, 18.729], [8.27, 9.912, 17.944], [10.366, 1.446, 15.931], [5.024, 0.99, 19.439], [5.122, 0.552, 21.582], [8.614, 5.806, 21.577], [3.361, 8.2, 23.594], [1.355, 9.672, 17.777], [0.042, 6.991, 18.981], [7.035, 1.989, 19.616], [4.933, 6.191, 16.11], [1.614, 1.804, 23.168], [8.79, 5.844, 19.433], [5.113, 7.053, 23.166], [7.894, 2.37, 16.789], [8.601, 4.61, 17.93], [10.366, 4.39, 22.06], [3.365, 5.757, 23.535], [1.618, 5.801, 21.577], [10.362, 8.201, 23.59], [3.364, 9.638, 22.065], [3.792, 8.85, 17.936], [6.863, 5.76, 23.534], [6.864, 8.202, 23.592], [8.615, 0.558, 21.582], [1.621, 5.676, 19.325], [1.616, 3.271, 21.773], [6.827, 4.879, 19.878], [3.365, 2.951, 23.59], [3.365, 4.39, 22.06], [8.613, 7.056, 23.162], [5.116, 1.806, 23.164], [3.367, 0.509, 23.535], [8.623, 0.704, 19.548], [1.61, 0.551, 21.585], [3.165, 7.032, 18.958], [3.625, 7.602, 16.298], [6.864, 9.644, 22.067], [10.033, 8.666, 18.037], [3.586, -0.143, 16.609], [10.373, 4.64, 19.982], [8.614, 1.806, 23.169], [5.589, 7.74, 18.63], [10.193, 1.83, 19.254], [6.868, 0.511, 23.542], [3.889, 4.802, 15.2], [5.205, 2.315, 17.915], [8.529, 1.344, 15.124], [7.13, 10.139, 12.544], [5.442, 1.04, 16.127], [6.927, 9.761, 20.03], [1.449, 7.636, 15.201], [2.105, 4.102, 13.416], [10.384, 3.142, 17.517], [3.286, 3.357, 17.794], [4.751, 9.185, 14.598], [8.117, 8.447, 14.923], [6.367, 7.253, 15.446], [5.576, 0.671, 10.063], [9.88, 8.103, 16.19], [7.114, -0.091, 15.067], [2.696, 2.36, 15.297]]}, "notes_on_the_results": {"known_limit": "Where our DFT code holds a lanthanide's 4f shell in the core, it uses pslibrary's PAW files with an added f projector. That projector was set by agreement with VASP, so a repeat in VASP isn't wholly independent. "}, "run_times": ["melt and quench of 2 cells with the learned potential PET-MAD, 64 runs (158 atoms): 2,603 to 5,170 s each on 4 vCPUs (AMD EPYC, Intel Xeon).", "r²SCAN relaxation in our DFT code, 127 runs (158 atoms): 119 to 779 s each on 16 vCPUs (AMD EPYC, Intel Xeon).", "HSE06 single point in our DFT code, 4 runs (158 atoms): 431 to 1,361 s each on 16 vCPUs (AMD EPYC, Intel Xeon)."]}